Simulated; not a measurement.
{"formula": "CeTiO3Cl", "space_group": "C2/m", "property": "effective masses", "method": {"name": "r²SCAN+U without spin–orbit coupling or phonons, as the bare bands' conductivity masses, averaged over each edge's carriers at 300 K", "program": "The DFT code and BoltzTraP2 26.3.1"}, "notes": ["A carrier's mass is the harmonic mean over directions.", "The distance to the next band is the least at one k-point, among the states within 0.1 eV of the edge.", "A density-of-states mass is that of one band with both spins which would hold as many carriers.", "The moments are held in their order, which a real crystal may have lost at 300 K. Another order, even of nearly the same energy, can halve or double a heavy mass.", "Values are capped at 50 mₑ. A heavier mass is only rough, and the interpolation's noise can make it far too light.", "These masses can depend strongly on the U, and with the same U two codes differed by a quarter in one of our tests. Real carriers in such a crystal may hop as small polarons, which are left out.", "Coordinates of k are in the reciprocal axes of the conventional cell.", "The remaining notes are on the crystal's structure and ground state.", "In our tests on UO₂, CeO₂ and CeF₃, the gap in r²SCAN+U was about 1 to 3 eV too narrow (against the measured gaps in Chen and Kaltsoyannis, J. Phys. Chem. C 126, 11426, 2022; Lukens et al., Chemical Science, 2023; and Itoh et al., Journal of Luminescence, 2009).", "r²SCAN+U can choose the wrong magnetic order, or give one to a crystal that really has none."], "caution": "Some of these results are doubtful; see the notes after them.", "structure": {"cell": {"a": 9.752, "b": 3.997, "c": 10.46, "beta": 106.51}, "sites": [["Ce", "4i", 0.2185, 0, 0.2081], ["Ti", "4i", 0.3773, 0, 0.561], ["O", "4i", 0.1677, 0, 0.4426], ["O", "4i", 0.3484, 0, 0.7309], ["O", "4i", 0.4239, 0, 0.3835], ["Cl", "4i", 0.1116, 0, 0.9026]], "relaxed_in": "r²SCAN+U (U = 1 eV on Ce and 1.4 eV on Ti)", "starting_structure": "a calculated one, made by putting other elements into a structure from the Materials Project or the Crystallography Open Database and relaxing it with the learned potential PET-OMat"}, "values": {"electron_mass_mₑ": 10, "electron_masses_by_direction_mₑ": {"along b": 4.7, "along a": 12, "normal to the ab plane": "over 50"}, "electron_density_of_states_mass_mₑ": 7.9, "effective_density_of_conduction_states_at_300_K_per_cm3": 5.6e+20, "conduction_bottom_at": "zone-boundary point k = (1, 0, −0.5)", "distance_to_the_next_conduction_band_of_its_spin_eV": 0.2, "distance_to_the_conduction_bottom_of_the_other_spin_eV": 0.03, "hole_mass_mₑ": "over 50", "hole_masses_by_direction_mₑ": {"along b": 28, "at 11° from c": "over 50", "at 11° from the normal to the bc plane": "over 50"}, "hole_density_of_states_mass_mₑ": 26, "effective_density_of_valence_states_at_300_K_per_cm3": 3.3e+21, "valence_top_at": "near k = (1, 0.37, −0.51)", "distance_to_the_next_valence_band_of_its_spin_eV": 0.0, "distance_to_the_valence_top_of_the_other_spin_eV": 2.87}, "ground_state": {"method": "r²SCAN+U", "program": "dft", "energy_above_hull_meV_per_atom": 6, "magnetic_order": "ferromagnetic", "kind_of_order_is_decided_in_this_method": false}, "notes_on_the_results": {"notes": ["Electrons, whose edge lies at the zone-boundary point k = (1, 0, −0.5): 4.68 mₑ along b, 11.9 along a and 340 normal to the ab plane, with a harmonic mean of 9.99. Their density-of-states mass, that of one band with both spins which would hold as many carriers as all their valleys do, is 7.90 mₑ. At the edge's own wavevector, the next band of its spin lies 0.27 eV higher. Among the states within 0.1 eV of the edge, that vertical distance falls to about 0.20 eV. The other spin's edge lies about 0.03 eV higher.", "Holes, whose edge lies at a point near k = (1, 0.37, −0.51): 27.6 mₑ along b, 260 at 11° from c and 620 at 11° from the normal to the bc plane, with a harmonic mean of 72. Their density-of-states mass, that of one band with both spins which would hold as many carriers as all their valleys do, is 25.6 mₑ. At the edge's own wavevector, the next band of its spin lies 0.03 eV lower. Among the states within 0.1 eV of the edge, that vertical distance falls to zero. The other spin's edge lies about 2.87 eV lower.", "HSE06 puts the valence top at zone-boundary point k = (0.5, 0.5, −0.5), so the holes' masses may differ from these.", "The gap of these bands, 0.98 eV, is well under HSE06's, 2.59, so their edges may be other states than the real ones, or have other shapes.", "The conduction band may be cerium's 4f, which r²SCAN misplaces.", "The remaining notes are on the crystal's structure and ground state.", "The magnetic order is undecided, since the lowest states are too close to rank with confidence."], "on_the_method": {"known_error": "We have no test on magnets or on bands as narrow as its electrons' and holes', whose masses depend strongly on the functional and the U, and whose real carriers often hop as small polarons."}}, "run_times": {"this_property": ["r²SCAN+U single point with band energies, 5 runs (12 atoms, 200 k-points, spin-polarised): from 21 s (bands at 82 k-points) to 62 s (bands at 320 k-points) on 16 vCPUs, summing to 3.2 min.", "BoltzTraP2, band interpolation and Boltzmann transport (12 atoms, 6 bands, 311 irreducible k-points): 7 s on 4 vCPUs (Intel Xeon).", "Together these used 52 vCPU-minutes."]}}